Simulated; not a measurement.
{"formula": "Bi3TeSe6", "space_group": "P2_1/m", "property": "one free layer's structure and bands, and the energy to peel it off the crystal", "method": {"name": "r²SCAN+rVV10", "program": "dft", "known_error": "In our tests its exfoliation energies lay within the wide scatter of measurements for three crystals and 35% under the one measurement for a fourth, and of gapless layers only graphene has been compared, whose work function it put 0.3 eV too low."}, "notes": ["The layer's values leave out spin–orbit coupling.", "The layer was relaxed with about 14 Å of vacuum between its images, keeping its symmetry, and wasn't tested for distortions or unstable vibrations. Its cell is converged to about 0.3% by its stress, with any steps made between relaxations in fixed cells.", "The space group and the ground state are the bulk crystal's, as are the sizes of the errors in the later notes, though their warnings about the method hold for the layer too."], "caution": "Some of these results are doubtful; see the notes after them.", "structure": {"free_layer": {"layer_group_in_its_standard_setting": "p2_1/m11", "cell": {"a": 4.26, "b": 12.189, "gamma": 90.0}, "columns": ["element", "x", "y", "height_Å"], "atoms": [["Bi", 0.25, 0.0258, -5.072], ["Bi", 0.75, 0.0095, -1.699], ["Bi", 0.25, 0.6078, -1.078], ["Bi", 0.75, 0.3922, 1.078], ["Bi", 0.25, 0.9905, 1.699], ["Bi", 0.75, 0.9742, 5.072], ["Te", 0.75, 0.4007, -3.841], ["Te", 0.25, 0.5993, 3.841], ["Se", 0.25, 0.4034, -5.32], ["Se", 0.75, 0.8928, -4.42], ["Se", 0.75, 0.6037, -3.23], ["Se", 0.25, 0.1493, -2.893], ["Se", 0.25, 0.3836, -0.929], ["Se", 0.25, 0.8672, -0.711], ["Se", 0.75, 0.1328, 0.711], ["Se", 0.75, 0.6164, 0.929], ["Se", 0.75, 0.8507, 2.893], ["Se", 0.25, 0.3963, 3.23], ["Se", 0.25, 0.1072, 4.42], ["Se", 0.75, 0.5966, 5.32]], "relaxed_in": "r²SCAN+rVV10"}, "bulk_crystal": {"cell": {"a": 12.117, "b": 4.347, "c": 12.189, "beta": 109.12}, "sites": [["Bi", "2e", 0.0499, 0.25, 0.3412], ["Bi", "2e", 0.4275, 0.25, 0.8579], ["Bi", "2e", 0.6512, 0.25, 0.5684], ["Te", "2e", 0.8407, 0.25, 0.0382], ["Se", "2e", 0.0368, 0.25, 0.8843], ["Se", "2e", 0.238, 0.25, 0.2657], ["Se", "2e", 0.4025, 0.25, 0.0775], ["Se", "2e", 0.4287, 0.25, 0.6046], ["Se", "2e", 0.7563, 0.25, 0.2052], ["Se", "2e", 0.8717, 0.25, 0.5081]], "relaxed_in": "r²SCAN+rVV10", "starting_structure": "a calculated one from the Alexandria database"}}, "values": {"exfoliation_energy_meV_per_Å2": 40.2, "exfoliation_energy_meV_per_atom": 107, "layer_band_gap_eV": 0.0, "layer_states_at_fermi_level_per_eV_per_atom": 0.13, "layer_work_function_eV": 4.2, "layer_magnetic_order": "none", "layer_thickness_between_outermost_nuclei_Å": 10.64, "layer_strain_when_freed_percent": {"least": -2.0, "greatest": 0.0}, "layer_spacing_in_the_crystal_Å": 11.45, "shortest_contact_between_layers_Å": 3.39}, "ground_state": {"method": "r²SCAN+rVV10", "program": "dft", "energy_above_hull_meV_per_atom": 69, "magnetic_order": "none"}, "notes_on_the_results": {"notes": ["The layer changes its shape when it's freed, with atoms moving by up to 0.7 Å.", "The shortest contact between the crystal's layers is Bi–Se, which may be partly a chemical bond, unlike those in the van der Waals crystals of our tests.", "The longer bonds between the layers would make the crystal count as three-dimensional if all were about 0.1 Å shorter, so calling it layered says little about how firmly the layers hold.", "The remaining notes are on the crystal's structure and ground state.", "Spin–orbit coupling takes the ground state's density of states at the Fermi level from 0.05 to 0.17 per eV per atom."]}, "run_times": {"this_property": ["r²SCAN+rVV10 single point, 14 runs (20 atoms): from 26 s (65 k-points, cell with vacuum) to 1.7 min (390 k-points) on 16 vCPUs (AMD EPYC), summing to 14 min.", "r²SCAN+rVV10 relaxation in a fixed cell, 4 runs (20 atoms, 65 k-points, cell with vacuum): from 47 s (6 steps) to 81 s (10 steps) on 16 vCPUs (AMD EPYC), summing to 4.0 min.", "r²SCAN+rVV10 single point with band energies (20 atoms, 65 k-points, bands at 56 k-points, cell with vacuum): 64 s on 16 vCPUs (AMD EPYC).", "Together these used 5.1 vCPU-hours."]}}